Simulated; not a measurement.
{"property": "core-level binding energies and their shifts (XPS)", "surface": "hydroxylated wurtzite ZnO(0001), with 5.6 bridging OH per nm²", "species": "SiH3(NSi2H6) (trisilylamine), adsorbed whole. 2 of its Si are each bonded to 1 O of the surface; its N is bonded to 1 Zn of the surface; 1 of its H is bonded to 1 Zn of the surface. Within the slab 5 Zn–O bonds opened.", "structure_from": "r²SCAN+rVV10 in our DFT code relaxed it, after a search with a learned potential. It's the lowest structure found in which the adsorbate stays whole, but the search also met a lower product of a reaction. In that functional it lies at -1.64 eV from the clean slab and the free adsorbate.", "series": ["Core levels after adsorption of the monoaminosilanes on hydroxylated wurtzite ZnO(0001), with 5.6 bridging OH per nm², changing the amino group", "Core levels after adsorption of SiH3(NSi2H6) on hydroxylated (0001) faces of semiconductors, changing the compound", "Core levels after adsorption of SiH3(NSi2H6) on hydroxylated crystalline oxides, changing the oxide"], "slab": "The slab was cut from the bulk crystal, with 4 bilayers, of which the lowest 2 are held. It has one OH for every two top Zn, at places that were sought with the learned potential PET-MAD and ranked in r²SCAN+rVV10. Its back has H on half of the O, which fills its bands. Here its cell has 21 H, 54 O, 48 Zn, 3 Si and N in all, on 1.08 nm², which makes 0.92 of the added species per nm². The slab is undoped, so the field of the crystal's spontaneous polarisation isn't screened by carriers.", "definition": "A binding energy is the energy that takes one electron out of that atom's core shell, with the other electrons relaxed and the nuclei held, as in the main line of an X-ray photoelectron spectrum (XPS). It counts from the clean face's vacuum level, with the substrate's own lines held where they are on the clean face, as spectra are aligned in practice. A measured spectrum counts from the sample's Fermi level, and so lies several eV lower, so it's the distances between the lines here, the substrate's included, that compare with one. A shift is this line less the other, so that a positive one is a higher binding energy. Its initial-state part is the change in the depth of the shell's Kohn–Sham level without a hole, and its final-state part is the rest, which is negative where the hole is better screened. Satellites, multiplets and vibrations are left out.", "method": "Plane-wave PAW DFT in VASP 6.6.1, in r²SCAN, HSE06 and PBEsol, all on that one structure, with a cutoff of 450 eV, real-space projectors, Gaussian smearing of 0.05 eV, the Γ point, and the Coulomb kernel cut off across the vacuum. The PAW files are H, O, Zn, Si_GW and N_GW. Each energy is the difference of two self-consistent total energies, with and without the hole (ΔSCF). The hole is spherical and has no spin, and the rest of the core is frozen. The runs have no spin. The electron leaves the slab. Our own classical correction turns the thin slab, with a hole in every cell, into a thick solid with one hole. It treats the hole as a charge in a layered dielectric (after Komsa and Pasquarello, Phys. Rev. Lett. 110, 095505, 2013), whose permittivity is the slab's own answer to a field in r²SCAN. With a hole the bands' fillings are held, with few or no empty bands, so VASP's warnings of too few bands and of their order are expected. The energy is minimised until a step gains under 3 meV, or for at most 16 steps (twice, if those still gain over 30), in PBEsol from the ground state's orbitals, and then in each other functional from the last one's. That aims at the state which grows out of the ground state, though where the hole pulls an empty level down, electrons can drift into it. Charges are Bader's, from critic2, and count the hole's own. They're only a rough guide to a shift, since a hole makes its atom's basin swell, and the border between two atoms of one element moves easily. So a species' gain of Bader electrons overstates what the hole draws from the slab, most of all where its atom is bonded to the surface. A bond here is a distance within about 0.4 Å of the sum of two covalent radii.", "scale": "The calculation gives only differences, so each functional is made to match one measured line of each element, which no shift depends on: Si 2p3/2 at 107.1 eV in SiH4 gas (our estimate from the 107.3 eV that Ozaki et al., 2016 give for Si 2p, which we take for the doublet's centre); N 1s at 405.52 eV in NH3 gas (as given by Jana and Herbert, 2023); Zn 2p3/2 at 1021.8 eV from the Fermi level in zinc (as given by the X-Ray Data Booklet), with HSE06 made to match r²SCAN on ZnMe2 gas instead; O 1s at 539.9 eV in H2O gas (as given by Ozaki et al., 2016). ", "known_errors": "Our lab check was on OH, water and small molecules on oxides, half of them on TiO₂. r²SCAN missed 14 measured shifts between two lines of one element in one sample by 0.30 eV on average, or 11% of their mean size (HSE06 by 0.31 eV and PBEsol by 0.29 eV), and by 1.1 at most, and had the right sign in 14 of the 14 of 0.2 eV or more. It missed 4 distances between lines of unlike elements by 0.34 eV on average, or 0.16% (HSE06 by 0.26 eV and PBEsol by 0.53 eV), and by 0.5 at most. That met our own marks. It had no case like this one, with such a species on this sort of substrate, so these values' errors may be larger. The scale of Zn is set in a metallic crystal, and carries over to other materials less well. On such scales r²SCAN's binding energies of gases were off from measurements by -0.1 to +0.1 eV for Sn, -1.2 to -0.3 eV for Ti, -1.1 to -0.3 eV for Cr, +0.3 to +0.4 eV for Fe and +0.2 to +0.9 eV for Co (at most 0.3%), and no other element was tested. A distance between such a line and another element's has that error too, and shifts between like compounds should be surer. On the molecules by which we chose the PAW files, r²SCAN's shifts differed on average from those of all-electron PySCF, whose whole core relaxes, by 0.18 eV for Si (7%; 6 molecules; 0.11 eV in the final-state part alone), 0.04 eV for N (1%; 8 molecules; 0.02 eV in the final-state part alone), 0.14 eV for Zn (6%; 3 molecules; 0.29 eV in the final-state part alone) and 0.03 eV for O (2%; 8 molecules; 0.05 eV in the final-state part alone). In tests on a few insulators and semiconductors, a line moved by 0.03 eV on average and 0.16 at most with the holes twice as far apart, at the same coverage (21 holes, in PBEsol); by 0.03 eV on average and 0.10 at most with a thicker slab (9 holes, in PBEsol); by 0.01 eV on average and 0.08 at most with a finer k-mesh (15 holes, in PBEsol); by 0.03 eV on average and 0.13 at most with a cutoff of 600 eV and exact projectors (9 holes, in r²SCAN). Between our thin slabs of one compound, the distance of the substrate's own lines from each other varies by up to about 0.4 eV (0.7 in SrTiO₃). No shift of a surface species from a free molecule was checked against measurements, and such a one also has the error of the face's vacuum level. The lines are for this coverage, and include the field of the species in the other cells. In three PBEsol tests outside metals, a quarter of the coverage moved a line by 0.14 to 0.37 eV, or 14 to 27% of the species' change to the vacuum level. A line also depends on its structure: bonds 0.02 Å shorter moved one molecule's Hf 4f by 0.22 eV.", "not_calculated": "The lines of 1 further sort of atom in or beside the species.", "substrate": {"about": "Its own lines are of a hole on one atom near the clean slab's middle, which is only 5 Å under its outermost atoms, moved by their initial-state shifts to the mean of that element's atoms there.", "doubt": "This polar slab has a field of its own, which tilted the inner levels by about 0.14 eV a bilayer in a PBEsol test of one ending. That lowers the top's lines against the substrate's own by roughly 0.2 eV, which isn't taken out, and can be most of a shift.", "binding_energy_eV": {"Zn 2p3/2": {"r²SCAN": 1024.07, "HSE06": 1024.06, "PBEsol": 1024.09}, "O 1s": {"r²SCAN": 533.28, "HSE06": 533.11, "PBEsol": 533.52}}, "standard_deviation_of_those_atoms'_levels_in_r²SCAN_eV": {"Zn": 0.13, "O": 0.07}, "electronic_permittivity_in_the_slab's_middle_in_r²SCAN": 4.5, "change_of_the_vacuum_level_from_the_clean_face's_in_r²SCAN_eV": 1.45}, "lines": [{"line": "Si 2p3/2", "atom": "Si1", "which_is": "Si in SiH3(NSi2H6), bonded to 3 H and N, and to O of the surface", "atoms_like_it_with_itself": 2, "bond_lengths_ang": {"H": [1.5, 1.56, 1.62], "N": [1.8], "surface O": [1.75]}, "height_over_the_clean_face's_outermost_heavy_atom_ang": 1.3, "binding_energy_eV": {"r²SCAN": 104.37, "HSE06": 104.41, "PBEsol": 104.28}, "shifts": [{"from": "free SiH3(NSi2H6)'s Si bonded to 3 H and N", "eV": {"r²SCAN": -2.79, "HSE06": -2.74, "PBEsol": -2.83}, "initial-state_part_in_r²SCAN_eV": -1.13, "final-state_part_in_r²SCAN_eV": -1.66}], "in_r²SCAN": {"bader_charge_without_and_with_the_hole_e": [2.85, 2.24], "species'_gain_of_bader_electrons_with_the_hole": 0.37, "range_of_the_like_atoms'_initial-state_shifts_from_this_one_eV": [0.0, 0.23], "correction_for_the_hole's_images_already_included_eV": 3.17}}, {"line": "N 1s", "atom": "N2", "which_is": "N in SiH3(NSi2H6), bonded to 3 Si, and to Zn of the surface", "atoms_like_it_with_itself": 1, "bond_lengths_ang": {"Si": [1.78, 1.78, 1.8], "surface Zn": [2.14]}, "height_over_the_clean_face's_outermost_heavy_atom_ang": 0.8, "binding_energy_eV": {"r²SCAN": 401.09, "HSE06": 401.12, "PBEsol": 401.26}, "shifts": [{"from": "free SiH3(NSi2H6)'s N bonded to 3 Si", "eV": {"r²SCAN": -2.78, "HSE06": -2.75, "PBEsol": -2.75}, "initial-state_part_in_r²SCAN_eV": -1.15, "final-state_part_in_r²SCAN_eV": -1.63}], "in_r²SCAN": {"bader_charge_without_and_with_the_hole_e": [-2.22, -1.71], "species'_gain_of_bader_electrons_with_the_hole": 0.29, "correction_for_the_hole's_images_already_included_eV": 3.14}}, {"line": "Si 2p3/2", "atom": "Si3", "which_is": "Si in SiH3(NSi2H6), bonded to 3 H and N", "atoms_like_it_with_itself": 1, "bond_lengths_ang": {"H": [1.49, 1.51, 1.57], "N": [1.78]}, "height_over_the_clean_face's_outermost_heavy_atom_ang": 1.3, "binding_energy_eV": {"r²SCAN": 104.2, "HSE06": 104.27, "PBEsol": 104.11}, "shifts": [{"from": "free SiH3(NSi2H6)'s Si bonded to 3 H and N", "eV": {"r²SCAN": -2.96, "HSE06": -2.89, "PBEsol": -3.0}, "initial-state_part_in_r²SCAN_eV": -1.14, "final-state_part_in_r²SCAN_eV": -1.82}], "in_r²SCAN": {"bader_charge_without_and_with_the_hole_e": [2.72, 1.92], "species'_gain_of_bader_electrons_with_the_hole": 0.27, "correction_for_the_hole's_images_already_included_eV": 3.15}}, {"line": "Zn 2p3/2", "atom": "Zn4", "which_is": "surface Zn bonded to 3 O, and to N of the species", "atoms_like_it_with_itself": 1, "bond_lengths_ang": {"O": [1.95, 1.95, 1.98], "species N": [2.14]}, "height_over_the_clean_face's_outermost_heavy_atom_ang": -1.3, "binding_energy_eV": {"r²SCAN": 1024.52, "HSE06": 1024.52, "PBEsol": 1024.48}, "shifts": [{"from": "the substrate's own line", "eV": {"r²SCAN": 0.45, "HSE06": 0.46, "PBEsol": 0.39}, "initial-state_part_in_r²SCAN_eV": 0.47, "final-state_part_in_r²SCAN_eV": -0.02}], "in_r²SCAN": {"bader_charge_without_and_with_the_hole_e": [1.25, 1.83], "correction_for_the_hole's_images_already_included_eV": 2.93}}, {"line": "O 1s", "atom": "O5", "which_is": "surface O bonded to H and Zn, and to Si of the species", "atoms_like_it_with_itself": 1, "bond_lengths_ang": {"H": [1.0], "Zn": [2.01], "species Si": [1.75]}, "hydrogen_bonds": ["donated to O, 1.63 Å from the H"], "height_over_the_clean_face's_outermost_heavy_atom_ang": 0.6, "binding_energy_eV": {"r²SCAN": 534.58, "HSE06": 534.49, "PBEsol": 534.64}, "shifts": [{"from": "the substrate's own line", "eV": {"r²SCAN": 1.31, "HSE06": 1.37, "PBEsol": 1.12}, "initial-state_part_in_r²SCAN_eV": 0.19, "final-state_part_in_r²SCAN_eV": 1.12}], "in_r²SCAN": {"bader_charge_without_and_with_the_hole_e": [-1.46, -0.9], "correction_for_the_hole's_images_already_included_eV": 3.07}}, {"line": "O 1s", "atom": "O6", "which_is": "surface O bonded to H and Zn, and to Si of the species", "atoms_like_it_with_itself": 1, "bond_lengths_ang": {"H": [0.97], "Zn": [2.06], "species Si": [1.77]}, "height_over_the_clean_face's_outermost_heavy_atom_ang": 0.6, "binding_energy_eV": {"r²SCAN": 535.5, "HSE06": 535.44, "PBEsol": 535.48}, "shifts": [{"from": "the substrate's own line", "eV": {"r²SCAN": 2.23, "HSE06": 2.33, "PBEsol": 1.95}, "initial-state_part_in_r²SCAN_eV": 1.02, "final-state_part_in_r²SCAN_eV": 1.21}], "in_r²SCAN": {"bader_charge_without_and_with_the_hole_e": [-1.42, -0.97], "correction_for_the_hole's_images_already_included_eV": 3.1}}, {"line": "Zn 2p3/2", "atom": "Zn7", "which_is": "surface Zn bonded to H and 3 O", "atoms_like_it_with_itself": 1, "bond_lengths_ang": {"H": [1.74], "O": [1.92, 1.95, 1.96]}, "height_over_the_clean_face's_outermost_heavy_atom_ang": -1.4, "binding_energy_eV": {"r²SCAN": 1024.43, "HSE06": 1024.45, "PBEsol": 1024.41}, "shifts": [{"from": "the substrate's own line", "eV": {"r²SCAN": 0.36, "HSE06": 0.39, "PBEsol": 0.32}, "initial-state_part_in_r²SCAN_eV": 0.55, "final-state_part_in_r²SCAN_eV": -0.19}], "in_r²SCAN": {"bader_charge_without_and_with_the_hole_e": [1.19, 1.75], "correction_for_the_hole's_images_already_included_eV": 2.92}}, {"line": "Zn 2p3/2", "atom": "Zn8", "which_is": "surface Zn bonded to 4 O", "atoms_like_it_with_itself": 1, "bond_lengths_ang": {"O": [1.95, 1.98, 1.98, 2.01]}, "height_over_the_clean_face's_outermost_heavy_atom_ang": -1.3, "binding_energy_eV": {"r²SCAN": 1024.32, "HSE06": 1024.35, "PBEsol": 1024.29}, "shifts": [{"from": "the substrate's own line", "eV": {"r²SCAN": 0.25, "HSE06": 0.29, "PBEsol": 0.2}, "initial-state_part_in_r²SCAN_eV": 0.06, "final-state_part_in_r²SCAN_eV": 0.19}], "in_r²SCAN": {"bader_charge_without_and_with_the_hole_e": [1.29, 1.88], "correction_for_the_hole's_images_already_included_eV": 2.91}}, {"line": "Zn 2p3/2", "atom": "Zn9", "which_is": "surface Zn bonded to 4 O", "atoms_like_it_with_itself": 1, "bond_lengths_ang": {"O": [1.97, 1.98, 2.03, 2.17]}, "height_over_the_clean_face's_outermost_heavy_atom_ang": -1.2, "binding_energy_eV": {"r²SCAN": 1024.62, "HSE06": 1024.66, "PBEsol": 1024.55}, "shifts": [{"from": "the substrate's own line", "eV": {"r²SCAN": 0.55, "HSE06": 0.6, "PBEsol": 0.46}, "initial-state_part_in_r²SCAN_eV": 0.44, "final-state_part_in_r²SCAN_eV": 0.11}], "in_r²SCAN": {"bader_charge_without_and_with_the_hole_e": [1.28, 1.84], "correction_for_the_hole's_images_already_included_eV": 2.92}}], "agreement_of_the_functionals": {"shifts_whose_sign_they_agree_on": 9, "shifts_whose_sign_they_disagree_on": 0, "their_mean_span": "0.14 eV, or 9% of the shifts' mean size"}, "clean_face's_top_atoms'_binding_energies_in_r²SCAN_eV": ["O bonded to H and 3 Zn, 0.0 Å deep: 534.63", "Zn bonded to 5 O, 1.1 Å deep: 1024.53", "Zn bonded to 4 O, 1.4 Å deep: 1024.38", "O bonded to 4 Zn, 1.7 Å deep: 533.29", "O bonded to 4 Zn, 2.1 Å deep: 533.06"], "structure": {"about": "In Å, with z along the outward normal. The atoms with lines are numbered, and the rest of the species and the slab's nearest atoms follow.", "cell_ang": [[11.174, 0.0, 0.0], [-5.587, 9.677, 0.0], [0.0, 0.0, 24.0]], "atoms": ["Si1 0.00 0.00 0.00", "N2 1.10 -1.33 -0.51", "Si3 2.81 -1.41 -0.01", "Zn4 1.33 -1.53 -2.63", "O5 0.98 1.27 -0.72", "O6 -0.94 -3.13 -0.68", "Zn7 -1.46 0.15 -2.71", "Zn8 1.40 1.66 -2.64", "Zn9 1.28 -4.92 -2.52", "H -1.06 -1.01 0.53", "H -1.20 0.40 -1.00", "H 0.14 0.61 1.36", "Si 0.63 -2.95 0.10", "H 3.34 -0.16 -0.81", "H 3.28 -0.99 1.34", "H 3.68 -2.39 -0.76", "H 0.17 -3.14 1.49", "H 1.21 -4.10 -0.68", "H 2.22 -2.88 0.74", "H -1.51 -2.48 -0.23", "H 0.55 2.16 -0.57", "Zn 4.21 0.07 -2.48", "O -3.31 0.06 -3.16", "O 2.33 0.04 -3.21", "O -0.52 -1.48 -3.25", "O -0.46 1.71 -3.32", "O -0.51 -4.69 -3.32", "O 2.30 3.38 -3.01", "O 2.26 -3.23 -3.05", "O 2.35 -6.48 -3.08", "Zn 4.22 -3.13 -2.59", "Zn -1.44 -3.12 -2.68", "O 0.23 -6.40 -1.33", "H 5.89 -3.11 -0.33", "H 0.15 -6.30 -0.38", "O 5.98 -3.15 -1.28", "O -0.11 3.58 -1.05", "H 5.92 0.12 -0.32", "O 6.02 0.08 -1.27", "Zn 4.23 3.34 -2.63", "O 4.99 -1.51 -3.32", "Zn -3.32 0.07 -5.12", "Zn 2.30 3.34 -5.05"]}, "run_times": ["the ground state of a slab in VASP, in PBEsol and then r²SCAN and then HSE06, with its answer to a field (127 atoms): 2,538 s on 16 vCPUs (AMD EPYC).", "a core hole of a slab in VASP, in PBEsol and then r²SCAN and then HSE06, 9 runs (127 atoms): 1,542 to 2,776 s each on 16 vCPUs (AMD EPYC, Intel Xeon)."]}